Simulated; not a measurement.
{"formula": "Cs3TlCr2Br9", "space_group": "P-3m1", "property": "relaxed structure and formation energy", "method": {"name": "r²SCAN+U+rVV10 (U = 1 eV on Cr)", "program": "our DFT code", "known_error": "On oxides and halides with a U in our tests, it missed measured formation enthalpies by 0.03 eV per atom and volumes by 2% on average. Its competing phases and elements may have used any of our builds. Put on one zero, their energies agreed within 0.13 meV per atom in nine of ten, but about one magnetic run in fifty ended in another state."}, "notes": ["A learned potential took the relaxation's first steps, and DFT finished it. No distortion of lower symmetry was looked for, except any that an order of spins or orbitals brings, so the crystal may be unstable against one.", "The values with spin–orbit coupling rest on a further run, with no atom moved and the spins started along c. All the others leave it out. In our tests on six compounds, our DFT code and VASP differed by 0.01 eV per atom on average in the coupling's effect on the formation energy.", "The hull is built from a list of measured and predicted phases of these elements, in the same method. Most of those were relaxed by a learned potential and then loosely by DFT, which in a few left the potential's cell as it was.", "The energies of the metals with a U, and of O₂, F₂ and Cl₂, each have a shift that is fitted to measured formation enthalpies.", "The states at the Fermi level are averaged over about 0.1 eV.", "A label such as Cs1 counts that element's sites, in the structure's order.", "The formation energy is relative to bcc Cs, hcp Tl, Cr's fitted energy and solid Br₂.", "Our list of phases has no other structure of this formula, so none was compared.", "r²SCAN+U+rVV10 can choose the wrong magnetic order, or give one to a crystal that really has none."], "caution": "Some of these results are doubtful; see the notes after them.", "values": {"formation_energy_eV_per_atom": -1.413, "energy_above_hull_meV_per_atom": 45, "band_gap_eV": 0.0, "states_at_fermi_level_per_eV_per_atom": 0.07, "unenhanced_sommerfeld_coefficient_mJ_per_K2_per_mol_of_atoms": 0.17, "density_g_per_cm3": 4.78, "volume_Å3_per_atom": 33.02, "magnetic_order": "antiferromagnetic", "kind_of_order_is_decided_in_this_method": true, "net_moment_μB_per_formula_unit": 0.0, "formation_energy_with_spin_orbit_eV_per_atom": -1.401, "band_gap_with_spin_orbit_eV": 0.0, "states_at_fermi_level_with_spin_orbit_per_eV_per_atom": 0.07, "dimensions_of_bonding": 3, "is_polar": false, "nearest_neighbours_Å": {"Cr–Br": 2.53, "Tl–Br": 3.04, "Cs–Br": 3.79}, "neighbours": {"Cs1": "12 Br (6 at 3.79 and 6 at 3.84 Å) [CsBr₁₂ cuboctahedron]", "Cs2": "12 Br (6 at 3.86, 3 at 3.93 and 3 at 4.05 Å) [CsBr₁₂ cuboctahedron]", "Tl": "6 Br at 3.04 Å [TlBr₆ octahedron, angles 85 to 95°]", "Cr": "6 Br (3 at 2.53 and 3 at 2.67 Å) [CrBr₆ octahedron]", "Br1": "2 Cr at 2.67 Å (180° apart) and 4 Cs (2 at 3.84 and 2 at 3.93 Å)", "Br2": "1 Cr at 2.53 Å, 1 Tl at 3.04 Å (Cr–Br–Tl 177°) and 4 Cs (1 at 3.79, 2 at 3.86 and 1 at 4.05 Å)"}, "lowest_mixture_of_other_formulas": [{"formula": "Cs3Cr2Br9", "space_group": "P6_3/mmc", "share_of_atoms": 0.467, "formation_energy_eV_per_atom": -1.518, "structure_is_from": "the Materials Project"}, {"formula": "CsCrBr3", "space_group": "C2/c", "share_of_atoms": 0.333, "formation_energy_eV_per_atom": -1.456, "structure_is_from": "the Materials Project"}, {"formula": "TlBr", "space_group": "Pm-3m", "share_of_atoms": 0.133, "formation_energy_eV_per_atom": -0.954, "structure_is_from": "the Materials Project"}, {"formula": "CsBr", "space_group": "Pm-3m", "share_of_atoms": 0.067, "formation_energy_eV_per_atom": -2.06, "structure_is_from": "the Materials Project"}], "energy_above_that_mixture_meV_per_atom": 45}, "structure": {"cell": {"a": 7.689, "c": 9.673}, "sites": [["Cs", "1a", 0, 0, 0], ["Cs", "2d", "1/3", "2/3", 0.3349], ["Tl", "1b", 0, 0, 0.5], ["Cr", "2d", "1/3", "2/3", 0.8468], ["Br", "3e", 0.5, 0, 0], ["Br", "6i", 0.1785, 0.8215, 0.6952]], "relaxed_in": "r²SCAN+U+rVV10 (U = 1 eV on Cr)", "before_relaxation": {"source": "a calculated one from the Alexandria database", "space_group": "P-3m1", "cell": {"a": 7.807, "c": 9.937}, "sites": [["Cs", "1a", 0, 0, 0], ["Cs", "2d", "1/3", "2/3", 0.3234], ["Tl", "1b", 0, 0, 0.5], ["Cr", "2d", "1/3", "2/3", 0.8468], ["Br", "3e", 0.5, 0, 0], ["Br", "6i", 0.1796, 0.8204, 0.7009]]}}, "notes_on_the_results": {"notes": ["Through its 6 Br, Tl shares corners with 6 Cr. Through its 6 Br, Cr shares corners with 3 Tl and 3 Cr (Cr–Br–Cr 180°). That count leaves out Cs.", "In its magnetic order, a distortion strains the crystal by up to 0.9% and shifts atoms by up to 0.03 Å, which is averaged out in the structure that is given. Before that averaging, Cr has 6 Br at 2.48 to 2.68 Å.", "Occupations of the d shells' natural orbitals, out of 1 for each spin, with U = 1 eV on Cr: Cr, majority 0.99 × 3, 0.72, 0.40 and minority 0.18, 0.15, 0.06 × 2, 0.05.", "The electrons with a U may settle in several states, and this is the lowest that a search found in this cell.", "Its Fermi level lies about 0.6 eV above a gap of about 0.8 eV, with 2 electrons between them for every 30 atoms.", "With spin–orbit coupling it has no gap, as the last band that the electrons could fill and the next overlap by at least 0.06 eV. Without it there is none, as they overlap by at least 0.06 eV. The two overlaps come from different k-points, so a change in them needn't all be the coupling's.", "The crystal comes out as a metal with its U, which suits insulators: a U favours moments, and an order of charges or orbitals that would open a gap can be missed."]}, "run_times": {"relaxation_and_ground_state": ["The learned potential PET-OMat, first guess at the structure, which DFT may not use (15 atoms): 13 s on 4 vCPUs (Intel Xeon).", "Our DFT code, r²SCAN+U+rVV10 single point, 8 runs (15 atoms, 18 k-points, spin-polarised): 17 to 58 s each on 4 vCPUs (Intel Xeon), summing to 5.1 min.", "Our DFT code, r²SCAN+U+rVV10 single point, 14 runs (spin-polarised): from 8 s (15 atoms, 72 k-points, light settings) to 99 s (30 atoms, 108 k-points) on 16 vCPUs (Intel Xeon), summing to 6.8 min.", "Our DFT code, r²SCAN+U+rVV10 search for the lowest filling of the orbitals, 3 runs (spin-polarised, light settings): from 61 s (30 atoms, 4 k-points) to 5.3 min (15 atoms, 9 k-points) on 4 vCPUs (Intel Xeon), summing to 8.3 min.", "Our DFT code, r²SCAN+U+rVV10 relaxation, 4 runs (spin-polarised): from 25 s (15 atoms, 100 k-points, 6 steps) to 63 s (30 atoms, 45 k-points, 5 steps) on 16 vCPUs (Intel Xeon), summing to 3.0 min.", "Our DFT code, r²SCAN+U+rVV10 single point, 2 runs (spin-polarised, light settings): 31 s (15 atoms, 72 k-points) and 36 s (30 atoms, 36 k-points) on 16 vCPUs (Intel Xeon).", "Our DFT code, r²SCAN+U+rVV10 single point with band energies (30 atoms, 45 k-points, bands at 76 k-points, spin-polarised): 1.7 min on 16 vCPUs (Intel Xeon).", "Our DFT code, r²SCAN+U+rVV10 single point with density of states (30 atoms, 30 k-points, 240-point k-mesh for the density of states, spin-polarised): 2.5 min on 16 vCPUs (Intel Xeon).", "Our DFT code, r²SCAN+U+rVV10+SOC single point with density of states (30 atoms, 30 k-points, 240-point k-mesh for the density of states): 29 min on 16 vCPUs (Intel Xeon).", "Our DFT code, r²SCAN+U+rVV10+SOC single point with band energies (30 atoms, 30 k-points, bands at 11 k-points): 86 s on 16 vCPUs (Intel Xeon).", "Together these used 13 vCPU-hours."]}}